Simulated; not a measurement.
{"formula": "AlRh2O6", "space_group": "P4_2/mnm", "property": "magnetic ground state among collinear orders", "method": {"name": "r²SCAN", "program": "dft", "known_error": "On oxides and halides that come out as metals without a U in our tests, it told rightly whether a magnet has a net moment or is an antiferromagnet in 25 of 44, and gave moments to 32 of 38 that have no magnetic order. Its competing phases and elements may have used any of our builds. Put on one zero, their energies agreed within 0.13 meV per atom in nine of ten, but about one magnetic run in fifty ended in another state."}, "notes": ["The moments are spins alone, and a site's is that within a sphere whose radius is about 0.4 of its atom's shortest bond.", "A label such as O1 counts that element's sites, in the structure's order.", "Without a U, r²SCAN can turn an insulating oxide or halide with moments into a metal.", "r²SCAN can give a metal moments that are too large, or that the real one lacks, and can choose the wrong order."], "caution": "Some of these results are doubtful; see the notes after them.", "values": {"magnetic_order": "antiferromagnetic", "kind_of_order_is_decided_in_this_method": true, "net_moment_μB_per_formula_unit": 0.0, "site_moments_μB": {"Rh": [0.29, -0.29], "O1": [0.09, -0.09, 0.04, -0.04], "O2": [0.09, -0.09, 0.05, -0.05]}, "list_of_orders": [{"order": "spins opposed in all of the Rh–Rh pairs at 3.03 Å, half at 3.47 Å and all at 4.44 Å", "energy_meV_per_magnetic_atom": -2.8}, {"order": "the ground state's order (spins opposed in none of the Rh–Rh pairs at 3.03 Å, half at 3.47 Å and all at 4.44 Å)", "energy_meV_per_magnetic_atom": -2.7}, {"order": "spins opposed in none of the Rh–Rh pairs at 3.03 Å, all at 3.47 Å and none at 4.44 Å", "energy_meV_per_magnetic_atom": -2.5}, {"order": "spins opposed in all of the Rh–Rh pairs at 3.03 Å, half at 3.47 Å and half at 4.44 Å", "energy_meV_per_magnetic_atom": -1.0}, {"order": "parallel spins (0.2 μB on Rh)", "energy_meV_per_magnetic_atom": 0}]}, "structure": {"cell": {"a": 4.442, "c": 9}, "sites": [["Al", "2a", 0, 0, 0], ["Rh", "4e", 0, 0, 0.3318], ["O", "4f", 0.3001, 0.3001, 0], ["O", "8j", 0.3068, 0.3068, 0.3387]], "relaxed_in": "r²SCAN", "starting_structure": "a calculated one from the Alexandria database"}, "ground_state": {"method": "r²SCAN", "program": "dft", "energy_above_hull_meV_per_atom": 41}, "notes_on_the_results": {"notes": ["By their coarse meshes of k-points, the list's energies can be several meV off.", "Spins are parallel out to 3.03 Å, and opposed in half of the Rh–Rh pairs at 3.47 Å and in all at 4.44 Å. The spins form alternating (110) layers, 3.1 Å apart.", "This is the lowest state found from 14 collinear starts. The list's distances and energies, per Rh, are from rougher runs with fewer k-points, on the structure relaxed from parallel spins. With the two compared states relaxed and with the full k-points, this state lies 5.3 meV per Rh below parallel spins. The order that is lowest in the list ends 2.1 meV per Rh above this one. The list leaves out further states, from −0.4 up."]}}